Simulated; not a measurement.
{"formula": "Rb3IO5", "space_group": "Cmcm", "property": "Bader charges", "method": {"name": "r²SCAN, with Bader's analysis of the density", "program": "our DFT code", "known_error": "In our tests on over 100 crystals, our DFT code's and VASP's mean charges of an element differed by 0.01 e in the median, and by about 0.3 e at most, in perchlorates, where our DFT code's match a calculation with all the electrons."}, "notes": ["A Bader charge is not an oxidation state: in a salt it's usually smaller, and in an alloy it also counts how the atoms share the space.", "Our own script averages the atoms' charges, and gives any maximum of the density on a bond between two like atoms of a non-metal or metalloid to those atoms.", "The values leave out spin–orbit coupling.", "The remaining notes are on the crystal's structure and ground state.", "The gap in r²SCAN is typically 20 to 30% too narrow, by our tests."], "values": {"mean_charges_e": {"Rb": 0.87, "I": 3.42, "O": -1.21}, "mean_basin_volumes_Å3": {"Rb": 25.8, "I": 10.8, "O": 17.3}}, "structure": {"cell": {"a": 9.315, "b": 8.506, "c": 8.828}, "sites": [["Rb", "4c", 0, 0.197, 0.25], ["Rb", "8e", 0.2679, 0, 0], ["I", "4c", 0, 0.7369, 0.25], ["O", "4c", 0, 0.5216, 0.25], ["O", "8f", 0, 0.1639, 0.566], ["O", "8g", 0.1999, 0.741, 0.25]], "relaxed_in": "r²SCAN", "starting_structure": "a calculated one from the Materials Cloud three-dimensional crystals database, as copied in the data set Massive Atomic Diversity"}, "ground_state": {"method": "r²SCAN", "program": "our DFT code", "energy_above_hull_meV_per_atom": 0, "magnetic_order": "none"}, "run_times": {"this_property": ["Our DFT code, r²SCAN single point with Bader charges (18 atoms, 108 k-points): 23 s on 4 vCPUs (AMD EPYC)."]}}